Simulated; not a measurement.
{"formula": "LaVO4", "space_group": "I4_1/amd", "property": "point defect", "of": {"defect": "interstitial H"}, "method": {"name": "DD-RSH-CAM supercell at one k-point, with the atoms held where r²SCAN left them after a search in PBEsol, and corrected for its size", "program": "Our DFT code for the hybrid's energies, with VASP 6.6.1 for the search and the defect's orbitals, our DFT code for the band gap and the permittivities, and pydefect 0.10.1 for the correction", "known_error": "This sort of defect wasn't checked systematically, but donors' levels deeper than 0.1 eV were 0.4 eV from measured ones on average, and anion vacancies' 0.2 eV. Those checks against measurement, and any on this hybrid's levels in the notes, took its energies from VASP, and weren't repeated with our DFT code's, which are used here."}, "notes": ["Charges from +1 to −1 were calculated, in a supercell of 48 atoms whose images lie 9.9 Å apart. There, at one mean-value k-point, away from Γ, VASP relaxed ten defect structures with PBEsol, and then, with r²SCAN, the best at each charge that the defect held. A relaxation stops, often at its first step in the second functional, once it is predicted to gain under 4 meV more in the first or 8 meV in the second, and that gain is counted. One that runs out of steps may have up to 50 meV left. The size correction (after Kumagai and Oba) uses a static permittivity of 10.5 to 14.9 by axis.", "Only its likeliest places were calculated, so a lower one may have been missed. Only the nearest neighbours are listed, so longer bonds may be left out.", "The remaining notes are on the crystal's structure and ground state.", "In our tests on thirteen oxides of pentavalent V, the gap in r²SCAN was from 13% narrower than the measured one to 30% wider, and more often wider."], "caution": "Some of these results are doubtful; see the notes after them.", "structure": {"origin_choice": 2, "cell": {"a": 7.468, "c": 6.543}, "sites": [["La", "4a", 0, 0.75, 0.125], ["V", "4b", 0, 0.25, 0.375], ["O", "16h", 0, 0.0731, 0.2088]], "relaxed_in": "r²SCAN", "starting_structure": "a calculated one from the Materials Project"}, "values": {"host_band_gap_eV": 6.25, "stable_charges": [1, 0], "transition_levels": [{"charges": "+1/0", "above_valence_band_eV": 3.53, "below_conduction_band_eV": 2.72}]}, "ground_state": {"method": "r²SCAN", "program": "our DFT code", "energy_above_hull_meV_per_atom": 0, "magnetic_order": "none"}, "notes_on_the_results": {"notes": ["VASP then ran DD-RSH-CAM on three of the defect's structures and on the perfect cell, with the atoms held. Those are the states that were stable in r²SCAN or might become so, and the hybrid hasn't tested any other charge. The valence-band top is the perfect cell's highest level, moved by r²SCAN's step from its k-point to the true top, and the gap of 6.3 eV is DD-RSH-CAM's by our DFT code. DD-RSH-CAM's share of exact exchange falls from 100% at short range to 26% at long range, which is the inverse of the crystal's electronic permittivity, and is half way between at 0.4 Å. Where a band edge is made of d levels whose shell isn't full, DD-RSH-CAM's gap can be far too wide: by 1 to 3 eV in the monoxides from MnO to NiO (Liu et al., 2020, J. Phys.: Condens. Matter 32, 015502). In our tests it is 0.7 eV too wide in TiO₂, whose shell is empty, and in LiCoO₂, whose cobalt has no moment, it is 6.5 eV where HSE06 gives 4.2. Our DFT code then ran each of VASP's DD-RSH-CAM supercells again, with its own PAW files, starting from VASP's spins, and sought no other spin. The hybrid's energies and forces, the potentials for its size corrections and the perfect cell's levels are all our DFT code's. VASP's runs give only the shapes and heights of the defect's orbitals, which decide whether a state counts, and the atoms' shares of the spin.", "As the Fermi level rises through the gap, the defect's charge goes from +1 to 0. (+1/0) lies 3.53 eV above the valence-band top and 2.72 eV below the conduction-band bottom. No negative state was found to be stable in the gap.", "Counting from the valence-band top, the study from r²SCAN's energies, in HSE06's gap of 4.6 eV, has (+1/0) at 3.55 eV. That puts (+1/0) 1.03 eV below HSE06's conduction-band bottom.", "At a charge of +1, it has 1 O at 1.01 Å. At a charge of 0, with one unpaired electron and 94% of the atoms' spin on one V, it has 1 O at 0.99 Å.", "At a charge of 0, DD-RSH-CAM leaves a force of 1.4 eV/Å, net of any in the perfect cell, on an atom, so that state might gain up to some tenths of an eV by relaxing."]}, "run_times": {"this_property": ["Our DFT code, r²SCAN DFPT permittivity and Born charges with their ground state (12 atoms, 45 k-points, 45-point k-mesh for the density and further k-points of its own for the field's response): 18 s on 4 vCPUs (AMD EPYC).", "Our DFT code, RPA@r²SCAN dielectric matrix at one q-point with its ground state (12 atoms, 4 k-points, 761 empty bands, 150 eV screening cutoff): 14 s on 16 vCPUs (AMD EPYC).", "Our DFT code, DD-RSH-CAM single point (12 atoms, 3×3×3 k-mesh): 11 s on 16 vCPUs (AMD EPYC).", "Our DFT code, DD-RSH-CAM's screened stand-in single point with band energies (12 atoms, 3×3×3 k-mesh, bands at 1 k-point): 32 s on 16 vCPUs (AMD EPYC).", "Our DFT code, r²SCAN single point (12 atoms, 45 k-points): 4 s on 4 vCPUs (AMD EPYC).", "Our DFT code, HSE06 single point with band energies (12 atoms, 3×3×3 k-mesh, bands at 1 k-point): 13 s on 16 vCPUs (AMD EPYC).", "Our DFT code, r²SCAN single point with band energies (12 atoms, 5×5×5 k-mesh, bands at 4 k-points): 5 s on 4 vCPUs (AMD EPYC).", "Our DFT code, r²SCAN DFPT Γ-point phonons, permittivity and Born charges with their ground state (12 atoms, 45 k-points, 45-point k-mesh for the density and further k-points of its own for the field's response): 10 s on 16 vCPUs (AMD EPYC).", "pydefect, finite-size charge corrections, 14 runs: 1 to 3 s each on 4 vCPUs, summing to 30 s.", "Our DFT code, DD-RSH-CAM single point of a supercell, 4 runs (1 k-point): from 4.3 min (49 atoms) to 11 min (49 atoms, spin-polarised) on 4 vCPUs (Intel Xeon), summing to 26 min.", "Its runs, timed or not, include those on the perfect crystal, and the semilocal search for the defect's structures."]}}